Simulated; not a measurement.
{"formula": "CoPt2", "space_group": "Immm", "property": "optical response and colour of a metal", "method": {"name": "r²SCAN", "program": "dft", "known_error": "In our tests on 21 metals, its reflectance near 633 nm missed the measured one by 4 percentage points in the median, but by 19 to 28 in copper, TiN and AuAl₂, and in an earlier test by 38 in VN."}, "notes": ["The spectrum is that of independent particles, without local fields or spin–orbit coupling. The free electrons' damping isn't calculated, but taken as 0.1 eV. The transitions between bands are smeared by 0.1 eV, and their lifetimes, which would smooth peaks and dips, are left out.", "A reflectance is a flat surface's at normal incidence, and the colour is that of its mirror reflection in daylight. They and ε are means over polarisations. The film is free-standing and has that mean ε, and the sunlight is AM1.5G. The sphere is far smaller than the wavelength, and a value for a range is a mean over photon energy.", "These are the figures of the magnetic order that is given, and can change much with that order. The plasma energy and colour can be far off if the moments are false.", "The lowest plasmon is taken as the first energy at which ε₁ rises through zero with an ε₂ under 2, or under 5 if that zero is sharp.", "The remaining notes are on the crystal's structure and ground state.", "r²SCAN puts the magnetic metals Cr, Fe and Co too low in energy beside many of their compounds, so one that has been made can seem unstable, most of all where that element is among its competing phases.", "r²SCAN can give a metal moments that are too large, or that the real one lacks, and can choose the wrong order."], "caution": "The crystal's structure or ground state is in some doubt; see the notes after the results.", "structure": {"cell": {"a": 2.708, "b": 3.774, "c": 8.272}, "sites": [["Co", "2a", 0, 0, 0], ["Pt", "4i", 0, 0, 0.3391]], "relaxed_in": "r²SCAN", "starting_structure": "a calculated one from the Alexandria database"}, "values": {"unscreened_plasma_energy_of_free_electrons_eV": 6.09, "least_unscreened_plasma_energy_over_polarisations_eV": 5.1, "polarisation_of_plasmon_and_onset": "along a", "lowest_plasmon_eV": null, "interband_onset_eV": null, "reflectance_percent": {"450 nm": 64, "550 nm": 67, "633 nm": 71, "650 nm": 72}, "permittivity_at_633_nm": {"ε1": -17, "ε2": 28}, "interband_ε2": {"0.5 eV": 75, "0.75 eV": 68, "1 eV": 51, "1.25 eV": 44, "1.5 eV": 41, "2 eV": 26, "3 eV": 14, "5 eV": 5.6}, "plasmonic_quality_−ε1/ε2_at_633_nm": 0.6, "colour_CIELAB": {"L*": 86, "a*": 2, "b*": 3, "C*": 4}, "sunlight_absorbed_by_an_opaque_piece_percent": 30, "daylight_through_a_10_nm_film_percent": 17, "width_of_hyperbolic_range_eV": 0.0, "absorption_of_a_small_sphere_in_water_um2_per_um3": {"400 to 700 nm": 12, "700 to 1350 nm": 3.1}, "mean_interband_ε2_from_800_to_2500_nm": 55}, "ground_state": {"method": "r²SCAN", "program": "dft", "energy_above_hull_meV_per_atom": 51, "magnetic_order": "ferromagnetic"}, "notes_on_the_results": {"notes": ["The free electrons' plasma energy is 6.09 eV (7.4 along a, 5.1 along b and 5.6 along c). The plasmon is given for light polarised along a, where the crystal conducts best. That polarisation's ε₁ first rises through zero at 7.10 eV, but with an ε₂ of 3.6 that is too damped to count as a plasmon. With such a loss a zero counts only if its width is under a fifth of its energy, and this one's width is 3.81 eV. That polarisation has no plasmon up to 24 eV.", "For light polarised along a, the ε₂ of the transitions between bands is already over 1 at 0.3 eV, the lowest energy that is looked at, so no onset is given.", "At 633 nm, depending on the polarisation, it reflects 73% along a, 69% along b and 72% along c, a contrast of 5 points by the unrounded values.", "The absorption of a small sphere of it in water has no strong, clear peak between 0.5 and 5 eV, but rises to 96 μm² per μm³ by 5 eV. The sphere's plasmon needs ε₁ near −3.5 and a small ε₂.", "From 6.56 eV to 7.09 eV, ε₁ is negative for one polarisation and positive for another. But to count as hyperbolic it has to be larger in size than ε₂ in both, and no such range is 0.05 eV wide. Within that stretch it comes nearest at 6.74 eV, where ε is −0.29 + 3.9i along a, 0.28 + 3.9i along b and 0.14 + 4.0i along c.", "The remaining notes are on the crystal's structure and ground state.", "The crystal lies 51 meV per atom above another structure of this formula, one from Alexandria in space group I4/mmm."]}, "run_times": {"this_property": ["r²SCAN single point with independent-particle optics (3 atoms, 4,608 k-points, 59 bands, k·p interpolation between the k-points, spin-polarised): 3.3 min on 4 vCPUs (AMD EPYC)."]}}